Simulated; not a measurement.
{"formula": "PbTaS2", "space_group": "P6_3/mmc", "property": "surface energy and work function", "of": {"face": "(1 0 -1 1)", "terminations": ["half a plane of S, with Pb at 0.47 Å beneath it as cut", "half a plane of S, with S at 0.49 Å and Ta at 0.72 Å beneath it as cut"]}, "method": {"name": "r²SCAN on a slab", "program": "dft", "known_error": "In our r²SCAN tests, work functions were 0.2 eV too low on average and up to 0.7 (37 faces of 16 crystals), and five elements' mean surface energies within 21% of measurement; compounds' are untested."}, "notes": ["The surface stress is rough: in our test on one face of a metal, it went from 0.8 to 1.9 N/m with the mesh and the thickness.", "The cut leaves half of one plane on each side, and a face that ends in a whole plane can have very different values.", "The cut breaks 7.4 Ta–S (2.48 Å), 6.6 Pb–Pb (3.36 Å), 6.6 Ta–Ta (3.36 Å) and 0.8 Pb–S (2.94 Å) bonds per nm², for the two new faces together.", "The slab's two sides differ, so its energy and stress are their means, and any pair of numbers is in the order of the terminations.", "The slab is bare and stoichiometric. A learned potential (PET-OMat) chose its cut and starting positions, from which r²SCAN relaxed it, with its middle held. A reconstruction may have been missed, and no other thickness was tried.", "The values leave out spin–orbit coupling."], "caution": "Some of these results are doubtful; see the notes after them.", "values": {"mean_surface_energy_J_per_m2": 0.97, "work_function_eV": [4.78, 4.35], "mean_tensile_surface_stress_averaged_over_directions_N_per_m": 0.3, "outer_atoms_move_out_from_slab_middle_A": [{"S": 0.4}, {"S": -0.16}]}, "structure": {"cell": {"a": 3.362, "c": 17.92}, "sites": [["Pb", "2a", 0, 0, 0], ["Ta", "2c", "1/3", "2/3", 0.25], ["S", "4e", 0, 0, 0.1642]], "relaxed_in": "r²SCAN", "starting_structure": "a calculated one from the Materials Project", "slab": {"atoms": 64, "thickness_A": 11.5, "surface_cell": {"a": 6.72, "b": 18.23, "gamma": 84.7}}}, "ground_state": {"method": "r²SCAN", "program": "dft", "energy_above_hull_meV_per_atom": 0, "magnetic_order": "none"}, "notes_on_the_results": {"notes": ["Relaxing moves S atoms by up to 1.6 Å, so the values are of a face that has rearranged, and may no longer end as it was cut.", "Another cut of this face gives 1.07 J/m², as the mean of its two sides.", "Another cut of this face gives 1.07 J/m²."]}, "run_times": {"this_property": ["The learned potential PET-OMat, first guess at the structure, which DFT may not use (8 atoms): 8 s on 4 vCPUs (Intel Xeon).", "The learned potential PET-OMat, screening and relaxations of candidate slabs, 3 runs (at most 112 atoms): from 2.4 min (1 face) to 5.8 min (14 faces) on 16 vCPUs (AMD EPYC), summing to 11 min.", "r²SCAN relaxation in a fixed cell (8 atoms, 121 k-points, cell with vacuum, 4 steps): 14 s on 4 vCPUs (Intel Xeon 6975P-C).", "r²SCAN single point, 2 runs (8 atoms): 18 s (1,156 k-points) and 22 s (289 k-points, cell with vacuum) on 4 vCPUs (Intel Xeon 6975P-C).", "r²SCAN relaxation in a fixed cell, 5 runs (cell with vacuum): from 27 s (32 atoms, 33 k-points, 6 steps) to 3.7 min (64 atoms, 12 k-points, 6 steps) on 16 vCPUs, summing to 6.5 min.", "r²SCAN single point, 7 runs: from 29 s (32 atoms, 68 k-points, cell with vacuum) to 6.5 min (64 atoms, 27 k-points, cell with vacuum) on 16 vCPUs, summing to 14 min.", "r²SCAN single point, 2 runs (8 atoms): 2.1 min (1,564 k-points) and 2.2 min (1,173 k-points) on 4 vCPUs (Intel Xeon).", "Together these used 8.8 vCPU-hours.", "These runs were for 6 cuts of its faces together."]}}